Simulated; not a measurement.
{"title": "Selective deposition: binding and first reactions of BuSH [butanethiol] on Ge(100)-(2×1), with one H on each dimer atom", "notation": "A star marks what is bound to the surface.", "series": [{"series": "Selective deposition: BuSH [butanethiol] on each surface", "what_changes": "the surface"}, {"series": "Selective deposition: each inhibitor on Ge(100)-(2×1), with one H on each dimer atom", "what_changes": "the inhibitor"}], "method": {"slab": "The slab was cut from the bulk crystal, with 7 atomic layers and an H-capped back. The lowest 2 layers and their H are held. For this record DFT relaxed all but the 32 held atoms of the slab's 80 (Ge₅₆H₂₄), in a periodic cell of 11.31 by 11.31 Å at 90° (1.28 nm²) that is 32.5 Å high.", "dft": "Plane-wave PAW DFT, with a cutoff of 510 eV (around which the plane waves fade out), a 2×2 mesh of k-points shifted from Γ by 0.5 and 0.5 of a step, Gaussian smearing of 0.01 eV and a dipole correction. Each gas is one molecule in a box, at the same cutoff. Structures were converged on r²SCAN+rVV10's own forces, to 0.03 eV/Å unless a doubt says otherwise, by our optimiser, in which a learned potential only chooses the next point. Each energy is then a single point with a search for lower electronic states, magnetic ones included. The values in HSE06-D3(BJ), optB88-vdW, rev-vdW-DF2 and ωB97M-V are such single points on r²SCAN+rVV10's structures, and not those methods' own minima or saddles.", "search_for_poses": "Poses of the whole molecule were proposed by the learned potential PET-MAD-S 1.6.0 and another learned potential, from 240 starts and by brief heating. DFT relaxed 6 of the lowest. The bound state is the lowest that stayed whole, of those and of the reactions' own starts, and a lower one may exist.", "search_for_reactions": "The sorts of reaction were chosen by rule, from the molecule's groups and the face's sites. Each was searched with the potential PET-MAD (PET-MAD-S 1.6, learned from r²SCAN without spin), with D3(BJ) added, from many docked starts at a few sites of each kind and from the lowest poses, by climbing from half-made bonds and by driving them. A second search with a learned potential proposed further paths. DFT followed the likeliest paths of the likeliest sorts, going by their tops and by how firmly their products are held. A product is its own path's, and a lower one may lie at another site. A saddle has a negative curvature in DFT, and was followed down on both sides. No barrier was searched for between the gas, the bound state and a path's own start. A lower path, or another reaction altogether, may exist.", "warnings": "The optimiser's points go through the program's interface for dynamics, which can warn of a trajectory's energy whenever the search jumps to an unrelated structure. A real change of electronic state at a given structure shows against its single point, and is then listed as a doubt.", "states": "All of these are r²SCAN+rVV10's, unless a key names another method. An atom's number is its place in the cell, and a bonded neighbour is any atom within about 1.3 times the sum of the covalent radii, which at a saddle can be a mere contact. Energies count from the surface before the step, with any arriving gas far away. An imaginary wavenumber is from DFT's curvature along a direction that the optimiser's model gave, so its size is a lower limit. Bader's charges are left out where their basins were doubtful, and on a slab with covalent bonds between like atoms, where their signs can mislead. Löwdin's are on another scale, and are too positive by the electrons that their orbitals miss, as their mean shows. A slab's gap and edges are those of the whole thin slab at its k-points, surface states and underside included, so they aren't the material's own. Those points omit Γ, so they can overstate even the slab's gap, and serve only to compare states. Where a molecule has no bound empty level, its LUMO is a state of its box. The dipole is the whole cell's, and is positive where its positive end is on top. Lists of vibrations hold the other atoms still, and so can give a smaller imaginary one. Positions are those of the molecule and the atoms that hold it, with the vacuum along +z."}, "known_errors": ["This method's transition states missed our check against measurements: r²SCAN+rVV10 put 18 of 19, mostly of small molecules on silicon and metals, lower against the gas than experiments do, and was off by 0.38 eV on average (76% of their mean size, or 3.7 decades in a rate at 250 °C), and rev-vdW-DF2 by 0.30 eV (59%). A second check judged r²SCAN+rVV10's mean errors by pass marks that we fixed beforehand. Its measurements are mostly of small molecules, and its desorptions mostly of weakly bound ones, near 200 K. The 55 free-energy barriers to desorption from metals were 22% off, mostly too high, which passes, but is no better than guessing one value for all (rev-vdW-DF2 was 30% off, mostly too low, and misses). Without Au and Ag r²SCAN+rVV10's error is 32%, which would miss. The 31 on bare oxides and graphite were 18% off, which passes (rev-vdW-DF2 was 29% off, and misses). The 20 prefactors of desorption were 1.5 decades off, mostly too high, which only just passes, but is no better than guessing one value for all. The 16 free-energy barriers to a first reaction on metals were 26% off, mostly too low, which misses (rev-vdW-DF2 was 26% off, mostly too low, and misses). The 14 free-energy barriers to a layer's decomposition on metals were 51% off, mostly too high, which misses, and is no better than guessing one value for all (rev-vdW-DF2 was 50% off, and misses). The worst was four times too high, in a perfect layer that left its fragments no free site, and 3 more layers gave no value. The 10 chances that a precursor reacts at a collision were 4.2 decades off, too high in 8, which misses, and is no better than guessing one value for all (rev-vdW-DF2 was 4.0 decades off, too high in 8, and misses). About half of those references are our estimates from the dose that saturates a face, whereas the calculation is for its best site. The 12 chances that H₂ or CH₄ reacts at a collision with a metal were 1.6 decades off, too high in 12, which passes (rev-vdW-DF2 was 1.0 decades off, too high in 10, and passes). The 43 full layers' densities were 27% off, which misses. On metals the outcome was right for 42 of 43 molecules that react on heating, and 18 of 27 that leave whole, which misses. Another 5 of its slowest cases hadn't ended. No rate was checked for a precursor of Mo, Ru or Hf, on a native oxide, or for any precursor on a layer.", "In r²SCAN+rVV10, 39 bound states moved by 0.02 eV on average (1% of the binding), and by 0.2 eV at most. The tops of 34 fastest reactions moved by 0.11 eV (11% of the barrier): four were lower by 0.1 to 0.5 eV, and three were higher, the worst by 0.8 and 1.2 eV. Once a slower reaction's top fell by 0.5 eV, which made it the fastest. Both searches share their potentials and their rules for sites, so they can miss the same path.", "Outside the rates, energies are electronic ones, extrapolated to no smearing, with no zero-point, thermal or entropy terms and no spin–orbit coupling. They hold for this slab and coverage, and the slab's size wasn't varied for this case.", "The face is one ideal slab, without steps, defects or impurities other than any that its description names, and it carries one such molecule in each cell.", "These are calculated steps on ideal slabs, and no forecast of whether or where a film grows, even where the methods agree. A rule that we built on such steps called 22 of 50 published cases of selective deposition rightly (44%), where always saying “no selectivity” gets 25.", "Our H-terminated Ge(100) is taken to keep all its H, but a dimer's loss of H₂ costs only 1.3 eV on average in r²SCAN+rVV10. So a hot face has some bare dimers, whose reactions are left out, and can outweigh those that are given."], "binding": {"value": {"quantity": "adsorption energy, which is negative where it binds. With its sign turned it's the barrier to desorption, if none lies in the way of adsorption", "eV": {"r²SCAN+rVV10": -0.39, "HSE06-D3(BJ)": -0.52, "optB88-vdW": -0.5, "rev-vdW-DF2": -0.36, "ωB97M-V": -0.49}, "agreement": "The slab's 5 methods with dispersion agree on the sign, and span 0.16 eV, or 41% of r²SCAN+rVV10's value."}, "relaxed_poses_above_the_lowest_in_r²SCAN+rVV10_eV": "0.00, 0.00, 0.02, 0.02, 0.02, 0.04. These are the relaxations' own energies, before any search for a lower magnetic state.", "held_by": "no bond or hydrogen bond, going by distances", "shortest_distances_Å": {"its H to the face's H": 2.18}, "states": {"the surface alone": {"bonded_neighbours_Å": {"H73": "Ge49 1.54", "H77": "Ge53 1.54"}, "loewdin_charges_e": {"H73": -0.02, "H77": -0.02, "mean of all atoms": 0.03}, "gap_eV": {"r²SCAN+rVV10": 1.39, "HSE06-D3(BJ)": 1.79}, "band_edges_from_the_vacuum_eV": {"r²SCAN+rVV10": {"highest_filled": -4.93, "lowest_empty": -3.54}, "HSE06-D3(BJ)": {"highest_filled": -5.11, "lowest_empty": -3.32}}, "dipole_e_Å": -0.01}, "the free molecule": {"bonded_neighbours_Å": {"S85": "H95 1.34, C84 1.82", "H94": "C84 1.09"}, "loewdin_charges_e": {"S85": -0.04, "H94": 0.2, "mean of all atoms": 0.04}, "homo_lumo_gap_eV": {"r²SCAN+rVV10": 5.37, "HSE06-D3(BJ)": 5.76}}, "the bound molecule": {"bonded_neighbours_Å": {"H73": "Ge49 1.53", "H77": "Ge53 1.54", "S85": "H95 1.34, C84 1.82", "H94": "C84 1.09"}, "loewdin_charges_e": {"H73": -0.04, "H77": -0.03, "S85": -0.03, "H94": 0.2, "mean of all atoms": 0.03}, "gap_eV": {"r²SCAN+rVV10": 1.39, "HSE06-D3(BJ)": 1.79}, "dipole_e_Å": 0.19}}, "vibrations": {"method": "r²SCAN+rVV10, harmonic, with imaginary wavenumbers written as negative", "moving_atoms": "C4H10S", "zero_point_energy_less_the_reactants_eV": 0.02, "wavenumbers_per_cm": [3094, 3084, 3081, 3043, 3031, 3021, 3013, 3000, 2991, 2670, 1498, 1490, 1483, 1470, 1459, 1399, 1373, 1326, 1321, 1301, 1248, 1229, 1130, 1102, 1066, 1026, 955, 904, 858, 765, 728, 707, 398, 336, 264, 247, 179, 148, 139, 101, 54, 44, 41, 32, 19]}, "positions_Å": "Ge49 6.21 5.11 15.25; Ge53 -0.54 6.18 15.26; H73 5.89 5.47 16.70; H77 -0.21 5.79 16.71; C81 6.44 9.03 18.84; C82 5.91 7.64 19.13; C83 4.60 7.37 18.40; C84 4.00 6.01 18.72; S85 2.58 5.57 17.68; H86 6.59 9.18 17.77; H87 5.74 9.80 19.18; H88 7.40 9.21 19.33; H89 5.77 7.51 20.21; H90 6.65 6.89 18.83; H91 3.88 8.15 18.65; H92 4.76 7.45 17.32; H93 3.71 5.95 19.77; H94 4.73 5.22 18.54; H95 1.84 6.65 17.97"}, "reactions": [{"sort": "scission of its S–H bond", "equation": "BuSH → SBu* + H*, by S–H scission", "reacting_bonds": {"where_the_path's_search_began": "with the molecule's H brought to a GeH bonded to three Ge, and its S to a GeH bonded to three Ge, across the bond between those", "bonds_to_form": ["H95–Ge49", "S85–Ge52"], "bonds_to_break": ["S85–H95"], "bonds_free_to_break_or_stay": ["Ge49–Ge52"]}, "outcome": "One saddle was found on the path.", "values": [{"quantity": "barrier, from the bound molecule to the highest saddle", "eV": {"r²SCAN+rVV10": 1.34, "HSE06-D3(BJ)": 1.38, "optB88-vdW": 1.15, "rev-vdW-DF2": 1.15, "ωB97M-V": 1.59}, "agreement": "The slab's 5 methods with dispersion span 0.44 eV, or 33% of r²SCAN+rVV10's value."}, {"quantity": "energy of the highest saddle, from the reactants apart", "eV": {"r²SCAN+rVV10": 0.95, "HSE06-D3(BJ)": 0.86, "optB88-vdW": 0.65, "rev-vdW-DF2": 0.79, "ωB97M-V": 1.1}, "agreement": "The slab's 5 methods with dispersion agree on the sign, and span 0.45 eV, or 47% of r²SCAN+rVV10's value."}, {"quantity": "reaction energy with all the products on the surface, from the reactants apart", "eV": {"r²SCAN+rVV10": -0.46, "HSE06-D3(BJ)": -0.55, "optB88-vdW": -0.55, "rev-vdW-DF2": -0.39, "ωB97M-V": -0.53}, "agreement": "The slab's 5 methods with dispersion agree on the sign, and span 0.16 eV, or 35% of r²SCAN+rVV10's value."}], "states": [{"state": "the path's start", "is": "a minimum", "energy_eV": -0.34, "lengths_Å": {"H95–Ge49": 4.05, "S85–Ge52": 3.96, "S85–H95": 1.34, "Ge49–Ge52": 2.5}, "bonded_neighbours_Å": {"Ge49": "H73 1.53, Ge41 2.44, Ge42 2.45, Ge52 2.50", "Ge52": "H76 1.54, Ge44 2.45, Ge45 2.45, Ge49 2.50", "S85": "H95 1.34, C84 1.82", "H95": "S85 1.34"}, "loewdin_charges_e": {"Ge49": 0.1, "Ge52": 0.1, "S85": -0.02, "H95": 0.14, "mean of all atoms": 0.03}, "gap_eV": {"r²SCAN+rVV10": 1.4, "HSE06-D3(BJ)": 1.79}, "dipole_e_Å": 0.24}, {"state": "the saddle", "is": "a saddle", "energy_eV": 0.95, "lengths_Å": {"H95–Ge49": 2.75, "S85–Ge52": 2.5, "S85–H95": 1.35, "Ge49–Ge52": 3.22}, "angles_deg": {"S85–H95–Ge49": 123, "Ge52–Ge49–H95": 60, "H95–S85–Ge52": 98, "Ge49–Ge52–S85": 79}, "imaginary_wavenumber_per_cm": 129, "bonded_neighbours_Å": {"Ge49": "H73 1.57, Ge41 2.45, Ge42 2.46", "Ge52": "H76 1.58, Ge45 2.43, Ge44 2.46, S85 2.50", "S85": "H95 1.35, C84 1.83, Ge52 2.50", "H95": "S85 1.35"}, "loewdin_charges_e": {"Ge49": -0.18, "Ge52": 0.19, "S85": 0.26, "H95": 0.15, "mean of all atoms": 0.03}, "gap_eV": {"r²SCAN+rVV10": 1.28, "HSE06-D3(BJ)": 1.67}, "dipole_e_Å": 0.63}, {"state": "the path's end", "is": "a minimum", "energy_eV": -0.46, "lengths_Å": {"H95–Ge49": 1.53, "S85–Ge52": 2.22, "S85–H95": 2.8, "Ge49–Ge52": 4.47}, "bonded_neighbours_Å": {"Ge49": "H95 1.53, H73 1.54, Ge41 2.43, Ge42 2.44", "Ge52": "H76 1.55, S85 2.22, Ge45 2.43, Ge44 2.46", "S85": "C84 1.83, Ge52 2.22", "H95": "Ge49 1.53"}, "loewdin_charges_e": {"Ge49": 0.17, "Ge52": 0.26, "S85": -0.07, "H95": -0.01, "mean of all atoms": 0.03}, "gap_eV": {"r²SCAN+rVV10": 1.49, "HSE06-D3(BJ)": 1.89}, "dipole_e_Å": 0.14}], "vibrations_at_its_top": {"method": "r²SCAN+rVV10, harmonic, with imaginary wavenumbers written as negative", "moving_atoms": "C4H12Ge2S", "zero_point_energy_less_the_reactants_eV": 0.0, "wavenumbers_per_cm": [3102, 3093, 3089, 3051, 3035, 3029, 3020, 3007, 2996, 2532, 1890, 1862, 1499, 1492, 1484, 1472, 1462, 1402, 1377, 1330, 1325, 1304, 1251, 1226, 1128, 1096, 1062, 1027, 942, 909, 875, 797, 768, 727, 703, 596, 543, 468, 404, 385, 332, 252, 220, 191, 184, 173, 159, 150, 140, 119, 96, 84, 59, 53, 34, 19, -134]}, "positions_Å": {"the saddle": "Ge41 4.36 4.23 14.07; Ge42 7.07 6.94 14.08; Ge44 6.94 1.45 13.98; Ge45 9.89 4.36 13.94; Ge49 6.21 5.08 15.43; Ge52 8.52 2.84 15.25; H73 5.47 5.82 16.60; H76 9.53 1.76 15.79; C81 4.29 1.21 19.43; C82 5.81 1.18 19.40; C83 6.41 2.32 18.58; C84 7.92 2.26 18.60; S85 8.74 3.59 17.63; H86 3.93 2.16 19.85; H87 3.88 1.12 18.42; H88 3.89 0.40 20.03; H89 6.15 0.23 18.98; H90 6.21 1.22 20.42; H91 6.04 2.28 17.55; H92 6.07 3.28 18.99; H93 8.30 1.34 18.15; H94 8.32 2.33 19.61; H95 7.72 4.48 17.65", "the path's end": "Ge41 4.27 4.20 14.01; Ge42 7.11 7.02 14.02; Ge44 7.01 1.47 14.05; Ge45 9.89 4.30 13.98; Ge49 5.53 5.76 15.38; Ge52 8.74 2.65 15.34; H73 4.52 6.78 15.92; H76 9.76 1.50 15.58; C81 4.15 1.28 19.54; C82 5.67 1.21 19.42; C83 6.23 2.33 18.54; C84 7.73 2.20 18.33; S85 8.44 3.57 17.34; H86 3.83 2.25 19.93; H87 3.68 1.15 18.57; H88 3.77 0.51 20.21; H89 5.96 0.24 19.00; H90 6.13 1.27 20.41; H91 5.73 2.33 17.57; H92 6.01 3.30 18.99; H93 7.98 1.24 17.85; H94 8.26 2.22 19.29; H95 6.20 5.07 16.57"}}, {"sort": "coupling of its S–H with the face's Ge–H, which frees H₂", "equation": "Ge–H* + BuSH → Ge–SBu* + H₂", "reacting_bonds": {"where_the_path's_search_began": "at a GeH bonded to three Ge, with that group's own hydrogen", "bonds_to_form": ["H80–H95", "S85–Ge56"], "bonds_to_break": ["Ge56–H80", "S85–H95"]}, "outcome": "One saddle was found on the path.", "clusters": "A value “on a cluster” is the slab's in ωB97M-V, plus the named method's less ωB97M-V's on C4H20Ge4S, which is cut from each structure around the reacting atoms, with H on its 8 cut bonds. A gas is its own cluster. Those runs are the DFT code's, all-electron and scalar-relativistic, with the functionals in x2c-TZVPPall with added diffuse functions, and with no counterpoise correction. CCSD(T) is on restricted Hartree–Fock orbitals, with a frozen core and frozen natural orbitals, in x2c-TZVPPall, and MP2 adds the step to x2c-QZVPPall with diffuse functions, without extrapolating. Whatever the cluster leaves out, such as most of a molecule's binding by dispersion, stays the hybrid's. As a test of the cut, the change from r²SCAN+rVV10 to ωB97M-V in the barrier differs by 0.08 eV between cluster and slab, or 5% of that value.", "values": [{"quantity": "barrier, from the bound molecule to the highest saddle", "eV": {"r²SCAN+rVV10": 1.67, "HSE06-D3(BJ)": 1.8, "optB88-vdW": 1.54, "rev-vdW-DF2": 1.5, "ωB97M-V": 2.19}, "agreement": "The slab's 5 methods with dispersion span 0.69 eV, or 41% of r²SCAN+rVV10's value."}, {"quantity": "energy of the highest saddle, from the reactants apart", "eV": {"r²SCAN+rVV10": 1.28, "CCSD(T) on a cluster": 1.71, "HSE06-D3(BJ)": 1.28, "optB88-vdW": 1.04, "rev-vdW-DF2": 1.14, "ωB97M-V": 1.7}, "agreement": "The slab's 5 methods with dispersion agree on the sign, and span 0.66 eV, or 52% of r²SCAN+rVV10's value."}, {"quantity": "reaction energy with all the products on the surface, from the reactants apart", "eV": {"r²SCAN+rVV10": -0.74, "CCSD(T) on a cluster": -0.76, "HSE06-D3(BJ)": -0.83, "optB88-vdW": -0.93, "rev-vdW-DF2": -0.77, "ωB97M-V": -0.72}, "agreement": "The slab's 5 methods with dispersion agree on the sign, and span 0.21 eV, or 28% of r²SCAN+rVV10's value."}, {"quantity": "reaction energy with the by-product in the gas, from the reactants apart", "eV": {"r²SCAN+rVV10": -0.7, "CCSD(T) on a cluster": -0.71, "HSE06-D3(BJ)": -0.76, "optB88-vdW": -0.86, "rev-vdW-DF2": -0.72, "ωB97M-V": -0.66}, "agreement": "The slab's 5 methods with dispersion agree on the sign, and span 0.20 eV, or 29% of r²SCAN+rVV10's value."}, {"quantity": "desorption energy of the by-product, which includes the surface's relaxation afterwards, with no barrier searched for", "eV": {"r²SCAN+rVV10": 0.04, "CCSD(T) on a cluster": 0.06, "HSE06-D3(BJ)": 0.07, "optB88-vdW": 0.07, "rev-vdW-DF2": 0.05, "ωB97M-V": 0.06}, "agreement": "The slab's 5 methods with dispersion agree on the sign, and span 0.03 eV, about a value near zero."}], "states": [{"state": "the saddle", "is": "a saddle", "energy_eV": 1.28, "lengths_Å": {"H80–H95": 1.0, "S85–Ge56": 2.62, "Ge56–H80": 1.87, "S85–H95": 1.64}, "angles_deg": {"Ge56–H80–H95": 89, "S85–H95–H80": 149, "H80–Ge56–S85": 67, "H95–S85–Ge56": 54}, "imaginary_wavenumber_per_cm": 1258, "bonded_neighbours_Å": {"Ge56": "H80 1.87, Ge51 2.49, Ge48 2.50, Ge41 2.52, S85 2.62", "H80": "H95 1.00, Ge56 1.87", "S85": "H95 1.64, C84 1.82, Ge56 2.62", "H95": "H80 1.00, S85 1.64"}, "loewdin_charges_e": {"Ge56": 0.24, "H80": -0.11, "S85": -0.07, "H95": 0.13, "mean of all atoms": 0.03}, "gap_eV": {"r²SCAN+rVV10": 1.22, "HSE06-D3(BJ)": 1.62}, "dipole_e_Å": 0.02}, {"state": "the path's end", "is": "a minimum", "energy_eV": -0.74, "lengths_Å": {"H80–H95": 0.74, "S85–Ge56": 2.22, "Ge56–H80": 4.71, "S85–H95": 3.01}, "bonded_neighbours_Å": {"Ge56": "S85 2.22, Ge41 2.46, Ge48 2.46, Ge51 2.49", "H80": "H95 0.74", "S85": "C84 1.83, Ge56 2.22", "H95": "H80 0.74"}, "loewdin_charges_e": {"Ge56": 0.19, "H80": 0.03, "S85": -0.07, "H95": 0.03, "mean of all atoms": 0.03}, "gap_eV": {"r²SCAN+rVV10": 1.39, "HSE06-D3(BJ)": 1.79}, "dipole_e_Å": -0.01}, {"state": "the surface after the step", "is": "a minimum", "lengths_Å": {"S85–Ge56": 2.22}, "bonded_neighbours_Å": {"Ge56": "S85 2.22, Ge41 2.46, Ge48 2.46, Ge51 2.49", "S85": "C84 1.83, Ge56 2.22"}, "loewdin_charges_e": {"Ge56": 0.2, "S85": -0.07, "mean of all atoms": 0.03}, "gap_eV": {"r²SCAN+rVV10": 1.39, "HSE06-D3(BJ)": 1.79}, "band_edges_from_the_vacuum_eV": {"r²SCAN+rVV10": {"highest_filled": -4.89, "lowest_empty": -3.51}, "HSE06-D3(BJ)": {"highest_filled": -5.09, "lowest_empty": -3.31}}, "dipole_e_Å": 0.0}]}], "rates": {"about": "Rates are by transition-state theory, from each named method's energies on r²SCAN+rVV10's structures, with a value for each temperature. The spread is the range of the methods' logarithms. rev-vdW-DF2 and optB88-vdW are close kin, so their agreement shows little. Gases are ideal, with their translation, rigid rotation, symmetry number and spin. Calculated vibrations are r²SCAN+rVV10's harmonic ones, of the whole molecule and of the surface's light atoms that it engages. A small imaginary one counts as real, and any under 50 cm⁻¹ is raised to that. Every site is taken to cover 0.2 nm², to match the calculated one, to ignore its neighbours and to trap each molecule that strikes it while it's empty. Desorption follows from that by detailed balance. “At once” marks a constant over kT/h, about 10¹³ s⁻¹, where this theory fails and no spread is given. A reaction's rate is how fast an unreacted site is converted for good, if that were its only reaction. A product can fall back until its by-product leaves, or until a further step uses it up, which is assumed to take a second. Only the time that a site spends unreacted is counted, so a rate can exceed that step's. The rate includes the wait for a molecule, so it can't exceed the collisions, and methods that all reach that limit may still differ on the barrier. Tunnelling, other conformers and a weakly bound molecule's free gliding are left out, so the spread isn't the whole error. These are single steps on an ideal face, and not rates of growth.", "celsius": [150, 250, 350, 450], "gas_pressure_Pa": 10, "log10_collisions_with_a_site_per_second": [4.4, 4.4, 4.3, 4.3], "the_whole_molecule": {"vibrations": "calculated", "entropy_of_adsorption_J_per_mol_K_at_250_C_and_1_bar": -161, "desorption": {"log10_rate_constant_per_second": {"r²SCAN+rVV10": ["at once", "at once", "at once", "at once"], "rev-vdW-DF2": ["at once", "at once", "at once", "at once"], "optB88-vdW": [11.9, 12.8, "at once", "at once"], "HSE06-D3(BJ)": [11.6, 12.6, "at once", "at once"], "ωB97M-V": [12.0, 12.9, "at once", "at once"]}}, "log10_share_of_sites_taken_if_it_did_not_react": {"r²SCAN+rVV10": [-8.8, -9.5, -10.0, -10.3], "rev-vdW-DF2": [-9.1, -9.7, -10.2, -10.4], "optB88-vdW": [-7.4, -8.4, -9.0, -9.5], "HSE06-D3(BJ)": [-7.2, -8.2, -8.9, -9.3], "ωB97M-V": [-7.6, -8.5, -9.1, -9.6], "spread": [1.9, 1.5, 1.3, 1.1]}}, "reactions": [{"equation": "BuSH → SBu* + H*, by S–H scission", "note": "By r²SCAN+rVV10 at 350 °C its product mostly falls back, so its rate rests on the assumed further step, and would be higher if that is quicker.", "vibrations": "calculated", "over_its_transition_state_from_the_bound_molecule": {"log10_prefactor_per_second_at_250_C": 12.2, "arrhenius_activation_energy_eV_at_250_C": {"r²SCAN+rVV10": 1.32, "rev-vdW-DF2": 1.14, "optB88-vdW": 1.13, "HSE06-D3(BJ)": 1.37, "ωB97M-V": 1.57}, "log10_rate_constant_per_second": {"r²SCAN+rVV10": [-3.5, -0.5, 1.5, 3.0], "rev-vdW-DF2": [-1.3, 1.3, 3.0, 4.3], "optB88-vdW": [-1.3, 1.3, 3.0, 4.3], "HSE06-D3(BJ)": [-4.1, -1.0, 1.2, 2.7], "ωB97M-V": [-6.5, -2.9, -0.5, 1.3], "spread": [5.2, 4.2, 3.5, 3.0]}}, "log10_reverse_rate_constant_per_second": {"r²SCAN+rVV10": [-3.5, -0.2, 2.0, 3.6], "rev-vdW-DF2": [-0.8, 1.9, 3.8, 5.1], "optB88-vdW": [-1.0, 1.8, 3.6, 5.0], "HSE06-D3(BJ)": [-3.6, -0.3, 1.9, 3.5], "ωB97M-V": [-6.1, -2.4, 0.2, 2.0], "spread": [5.3, 4.3, 3.6, 3.1]}, "log10_rate_of_first_reaching_its_product_per_site_per_second": {"r²SCAN+rVV10": [-12.3, -10.0, -8.4, -7.2], "rev-vdW-DF2": [-10.4, -8.5, -7.1, -6.2], "optB88-vdW": [-8.7, -7.1, -6.0, -5.2], "HSE06-D3(BJ)": [-11.3, -9.2, -7.7, -6.6], "ωB97M-V": [-14.1, -11.4, -9.6, -8.3], "spread": [5.4, 4.3, 3.6, 3.1]}, "log10_rate_per_site_per_second_if_it_were_the_only_reaction": {"r²SCAN+rVV10": [-12.3, -10.2, -10.4, -10.8], "rev-vdW-DF2": [-10.5, -10.4, -10.9, -11.3], "optB88-vdW": [-8.8, -8.9, -9.6, -10.2], "HSE06-D3(BJ)": [-11.3, -9.3, -9.6, -10.1], "ωB97M-V": [-14.1, -11.4, -10.0, -10.3], "spread": [5.3, 2.5, 1.3, 1.2]}}, {"equation": "Ge–H* + BuSH → Ge–SBu* + H₂", "vibrations": "calculated", "over_its_transition_state_from_the_bound_molecule": {"log10_prefactor_per_second_at_250_C": 12.2, "arrhenius_activation_energy_eV_at_250_C": {"r²SCAN+rVV10": 1.57, "rev-vdW-DF2": 1.4, "optB88-vdW": 1.44, "HSE06-D3(BJ)": 1.7, "ωB97M-V": 2.09}, "log10_rate_constant_per_second": {"r²SCAN+rVV10": [-6.5, -2.9, -0.5, 1.2], "rev-vdW-DF2": [-4.5, -1.3, 0.9, 2.4], "optB88-vdW": [-5.0, -1.7, 0.5, 2.1], "HSE06-D3(BJ)": [-8.1, -4.2, -1.6, 0.3], "ωB97M-V": [-12.7, -7.9, -4.7, -2.4], "spread": [8.2, 6.6, 5.6, 4.8]}}, "log10_reverse_rate_constant_per_second": {"r²SCAN+rVV10": [-12.6, -8.2, -5.2, -3.1], "rev-vdW-DF2": [-11.3, -7.1, -4.3, -2.3], "optB88-vdW": [-12.1, -7.8, -4.8, -2.7], "HSE06-D3(BJ)": [-13.7, -9.1, -6.0, -3.7], "ωB97M-V": [-17.4, -12.1, -8.5, -5.9], "spread": [6.1, 5.0, 4.2, 3.6]}, "desorption_of_its_by_product": {"log10_prefactor_per_second_at_250_C": 12.5, "log10_rate_constant_per_second": {"r²SCAN+rVV10": ["at once", 12.9, 12.9, 12.8], "rev-vdW-DF2": [12.9, 12.8, 12.8, 12.7], "optB88-vdW": [12.7, 12.7, 12.6, 12.6], "HSE06-D3(BJ)": [12.6, 12.6, 12.6, 12.5], "ωB97M-V": [12.8, 12.7, 12.7, 12.6], "spread": [null, 0.3, 0.3, 0.3]}}, "log10_chance_that_a_colliding_molecule_reacts_before_it_leaves": {"r²SCAN+rVV10": [-19.7, -16.8, -14.8, -13.3], "rev-vdW-DF2": [-18.0, -15.4, -13.6, -12.3], "optB88-vdW": [-16.9, -14.5, -12.9, -11.7], "HSE06-D3(BJ)": [-19.7, -16.8, -14.8, -13.3], "ωB97M-V": [-24.7, -20.8, -18.2, -16.2], "spread": [7.8, 6.3, 5.3, 4.5]}, "log10_rate_per_site_per_second_if_it_were_the_only_reaction": {"r²SCAN+rVV10": [-15.3, -12.4, -10.5, -9.0], "rev-vdW-DF2": [-13.6, -11.0, -9.3, -8.0], "optB88-vdW": [-12.5, -10.1, -8.5, -7.4], "HSE06-D3(BJ)": [-15.3, -12.4, -10.5, -9.0], "ωB97M-V": [-20.3, -16.5, -13.8, -11.9], "spread": [7.8, 6.4, 5.3, 4.5]}}]}, "run_times": ["placing of the adsorbate's starts, by geometry alone: 3 s on 4 vCPUs (Intel Xeon).", "relaxations with a learned potential, and not DFT, 2 runs (95 atoms): 2 to 33 s each on one shared H100.", "anneals by molecular dynamics, and relaxations with a learned potential, and not DFT, 3 runs (93 to 95 atoms): 35 to 50 s each on one shared H100.", "search for poses with the learned potential PET-MAD-S 1.6.0 and D3 (95 atoms): 1,203 s on 16 vCPUs (AMD EPYC).", "r²SCAN+rVV10 relaxation, with the learned potential PET-MAD choosing the steps, 13 runs (80 to 95 atoms): 80 to 323 s each on 16 vCPUs (AMD EPYC, Intel Xeon).", "r²SCAN+rVV10 single point, with a search for lower electronic states, 14 runs (80 to 95 atoms): 129 to 554 s each on 16 vCPUs (AMD EPYC, Intel Xeon).", "r²SCAN+rVV10 relaxation of a molecule in the DFT code, with the learned potential PET-MAD choosing the steps, 2 runs (2 to 15 atoms): 24 to 30 s each on 8 vCPUs (AMD EPYC, Intel Xeon).", "r²SCAN+rVV10 single point of a molecule in the DFT code, with a search for lower electronic states, 2 runs (2 to 15 atoms): 36 to 41 s each on 8 vCPUs (AMD EPYC, Intel Xeon).", "search for the step's paths with the learned potential PET-MAD and D3(BJ), 2 runs (95 atoms): 2,255 to 2,594 s each on 16 vCPUs (AMD EPYC, Intel Xeon).", "first guesses at the step's saddles with the learned potential PET-MAD and D3(BJ), 2 runs (95 atoms): 198 to 337 s each on 16 vCPUs (AMD EPYC, Intel Xeon).", "searches for saddles and their ends with a learned potential, and not DFT, 6 runs (95 atoms): 30 to 224 s each on one shared H100.", "turning groups about their bonds, with no energies, 2 runs: 3 s each on 4 vCPUs (AMD EPYC).", "checks of the proposed structures with the learned potential PET-MAD and D3(BJ), 2 runs (95 atoms): 67 to 101 s each on 8 vCPUs (AMD EPYC).", "r²SCAN+rVV10 search for saddles and their ends in the DFT code, with the learned potential PET-MAD choosing the steps, 2 runs (95 atoms): 2,030 to 3,902 s each on 32 vCPUs (Intel Xeon).", "rev-vdW-DF2 single point of a molecule in the DFT code, with a search for lower electronic states, 2 runs (2 to 15 atoms): 18 to 24 s each on 8 vCPUs (AMD EPYC, Intel Xeon).", "optB88-vdW single point of a molecule in the DFT code, with a search for lower electronic states, 2 runs (2 to 15 atoms): 19 to 24 s each on 8 vCPUs (AMD EPYC, Intel Xeon).", "HSE06-D3(BJ) single point of a molecule in the DFT code, with a search for lower electronic states, 2 runs (2 to 15 atoms): 22 to 35 s each on 8 vCPUs (AMD EPYC, Intel Xeon).", "ωB97M-V single point of a molecule in the DFT code, with a search for lower electronic states, 2 runs (2 to 15 atoms): 67 to 89 s each on 8 vCPUs (AMD EPYC, Intel Xeon).", "rev-vdW-DF2 single point, with a search for lower electronic states, 2 runs (80 to 95 atoms): 121 to 218 s each on 16 vCPUs (AMD EPYC, Intel Xeon).", "optB88-vdW single point, with a search for lower electronic states, 2 runs (80 to 95 atoms): 128 to 604 s each on 16 vCPUs (Intel Xeon).", "HSE06-D3(BJ) single point, with a search for lower electronic states, 2 runs (80 to 95 atoms): 504 to 1,960 s each on 16 vCPUs (AMD EPYC, Intel Xeon).", "ωB97M-V single point, with a search for lower electronic states (80 atoms): 4,054 s on 16 vCPUs (Intel Xeon).", "rev-vdW-DF2 single points on 3 structures in the DFT code, with a search for lower electronic states (95 atoms): 433 s on 16 vCPUs (AMD EPYC).", "optB88-vdW single points on 3 structures in the DFT code, with a search for lower electronic states (95 atoms): 1,586 s on 16 vCPUs (Intel Xeon).", "HSE06-D3(BJ) single points on 3 structures in the DFT code, with a search for lower electronic states (95 atoms): 2,529 s on 16 vCPUs (AMD EPYC).", "a run of the DFT code that needed more memory, 3 runs (93 to 95 atoms): 2,726 to 3,430 s each on 16 vCPUs (Intel Xeon).", "ωB97M-V single points on 3 structures in the DFT code, with a search for lower electronic states (95 atoms): 7,121 s on 32 vCPUs (Intel Xeon).", "rev-vdW-DF2 single points on 4 structures in the DFT code, with a search for lower electronic states (95 atoms): 1,563 s on 16 vCPUs (Intel Xeon).", "optB88-vdW single points on 4 structures in the DFT code, with a search for lower electronic states (95 atoms): 759 s on 16 vCPUs (AMD EPYC).", "HSE06-D3(BJ) single points on 4 structures in the DFT code, with a search for lower electronic states (95 atoms): 4,031 s on 16 vCPUs (Intel Xeon).", "ωB97M-V single points on 4 structures in the DFT code, with a search for lower electronic states (95 atoms): 11,438 s on 32 vCPUs (Intel Xeon).", "r²SCAN+rVV10 force constants by finite differences in the DFT code, 14 runs (80 to 95 atoms): 278 to 4,649 s each on 16 vCPUs (AMD EPYC, Intel Xeon).", "r²SCAN+rVV10 force constants by finite differences in the DFT code, 2 runs (2 to 15 atoms): 39 to 335 s each on 8 vCPUs (AMD EPYC, Intel Xeon).", "ωB97M-V single point, with a search for lower electronic states (95 atoms): 1,729 s on 32 vCPUs (AMD EPYC).", "single points of a molecule or a capped cluster in HSE06-D3(BJ), ωB97M-V, r²SCAN+rVV10, in a triple-zeta basis, in the DFT code, 7 runs (2 to 29 atoms): 4 to 123 s each on 8 vCPUs (Intel Xeon).", "CCSD(T) of a molecule or a capped cluster in a triple-zeta basis, with MP2 in a quadruple-zeta one, in the DFT code (14 atoms): 43 s on 16 vCPUs (AMD EPYC).", "CCSD(T) of a molecule or a capped cluster in a triple-zeta basis, with MP2 in a quadruple-zeta one, in the DFT code, 2 runs (2 to 15 atoms): 12 to 66 s each on 8 vCPUs (AMD EPYC, Intel Xeon).", "CCSD(T) of a molecule or a capped cluster in a triple-zeta basis, with MP2 in a quadruple-zeta one, in the DFT code, 4 runs (27 to 29 atoms): 142 to 699 s each on 32 vCPUs (AMD EPYC, Intel Xeon)."]}